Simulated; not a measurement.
{"formula": "CaLa3Rh8", "space_group": "R3m", "property": "optical response and colour of a metal", "method": {"name": "r²SCAN", "program": "dft", "known_error": "In our tests on 21 metals, its reflectance near 633 nm missed the measured one by 4 percentage points in the median, but by 19 to 28 in copper, TiN and AuAl₂, and in an earlier test by 38 in VN."}, "notes": ["The spectrum is that of independent particles, without local fields or spin–orbit coupling. The free electrons' damping isn't calculated, but taken as 0.1 eV. The transitions between bands are smeared by 0.1 eV, and their lifetimes, which would smooth peaks and dips, are left out.", "A reflectance is a flat surface's at normal incidence, and the colour is that of its mirror reflection in daylight. They and ε are means over polarisations. The film is free-standing and has that mean ε, and the sunlight is AM1.5G. The sphere is far smaller than the wavelength, and a value for a range is a mean over photon energy. The dip is the lowest clear local minimum from 390 to 750 nm, and its place is only rough.", "r²SCAN misplaces the f levels of La, so the transitions from or to them are unreliable.", "The lowest plasmon is taken as the first energy at which ε₁ rises through zero with an ε₂ under 2, or under 5 if that zero is sharp. The strongest peak of energy loss can lie far higher. Over 8 eV ε₁ often grazes zero, so the plasmon can be many eV wide, and another zero could have counted. Its energy hasn't been tested against measurement."], "values": {"unscreened_plasma_energy_of_free_electrons_eV": 3.73, "least_unscreened_plasma_energy_over_polarisations_eV": 3.56, "polarisation_of_plasmon_and_onset": "none, as they are those of the mean ε", "lowest_plasmon_eV": 10.19, "interband_onset_eV": null, "reflectance_percent": {"450 nm": 51, "550 nm": 59, "633 nm": 66, "650 nm": 67}, "permittivity_at_633_nm": {"ε1": -11, "ε2": 22}, "dip_in_reflectance": {"wavelength_nm": 480, "reflectance_percent": 50}, "interband_ε2": {"0.5 eV": 51, "0.75 eV": 61, "1 eV": 58, "1.25 eV": 47, "1.5 eV": 43, "2 eV": 21, "3 eV": 17, "5 eV": 8.8}, "plasmonic_quality_−ε1/ε2_at_633_nm": 0.47, "colour_CIELAB": {"L*": 81, "a*": 4, "b*": 7, "C*": 8}, "sunlight_absorbed_by_an_opaque_piece_percent": 37, "daylight_through_a_10_nm_film_percent": 24, "width_of_hyperbolic_range_eV": 0.0, "absorption_of_a_small_sphere_in_water_um2_per_um3": {"400 to 700 nm": 14, "700 to 1350 nm": 3.2}, "mean_interband_ε2_from_800_to_2500_nm": 52}, "structure": {"cell": {"a": 5.388, "c": 26.419}, "sites": [["Ca", "3a", 0, 0, 0], ["La", "3a", 0, 0, 0.1236], ["La", "3a", 0, 0, 0.5016], ["La", "3a", 0, 0, 0.6279], ["Rh", "3a", 0, 0, 0.3133], ["Rh", "3a", 0, 0, 0.8132], ["Rh", "9b", 0.1662, 0.8338, 0.3961], ["Rh", "9b", 0.1668, 0.8332, 0.897]], "relaxed_in": "r²SCAN", "starting_structure": "a calculated one from the Alexandria database"}, "ground_state": {"method": "r²SCAN", "program": "dft", "energy_above_hull_meV_per_atom": 0, "magnetic_order": "none"}, "notes_on_the_results": {"notes": ["The free electrons' plasma energy is 3.73 eV (3.8 across c and 3.6 along c). The mean ε₁ first rises through zero at 0.57 eV, but with an ε₂ of 59 that is too damped to count as a plasmon. The lowest zero that is sharp, or has little loss, is the plasmon at 10.19 eV.", "The mean ε₂ of the transitions between bands is already over 1 at 0.3 eV, the lowest energy that is looked at, so no onset is given. A clear window, in which it stays under 1 just above the plasmon, is looked for only where the plasmon lies under 5 eV.", "The absorption of a small sphere of it in water has no strong, clear peak between 0.5 and 5 eV, but rises to 58 μm² per μm³ by 5 eV. The sphere's plasmon needs ε₁ near −3.5 and a small ε₂.", "From 2.73 eV to 2.81 eV, ε₁ is negative for one polarisation and positive for another. But to count as hyperbolic it has to be larger in size than ε₂ in both, and no such range is 0.05 eV wide. Within that stretch it comes nearest at 2.78 eV, where ε is −0.39 + 18i across c and 0.39 + 18i along c."]}, "run_times": {"this_property": ["r²SCAN single point with independent-particle optics (12 atoms, 256 k-points, 237 bands, k·p interpolation between the k-points): 3.8 min on 4 vCPUs (AMD EPYC)."]}}